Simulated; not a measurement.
{"formula": "La2PdCuSi2", "space_group": "P-6m2", "property": "plasma frequency and Fermi velocity", "method": {"name": "r²SCAN", "program": "The DFT code and BoltzTraP2 26.3.1", "known_error": "In our tests on 28 metals, its plasma frequencies missed the measured ones by 13% in the median and were mostly too high, most of all in the magnets Fe and FeSn, at 1.7 and 2.6 times the measured."}, "notes": ["BoltzTraP2 interpolated the bands from 312 irreducible k-points. The sums over the Fermi surface are at 300 K, without spin–orbit coupling. The plasma frequency is Drude's, unscreened. All electrons are taken to have one mean free path λ, which isn't calculated. Correlations that make electrons heavier are left out."], "values": {"plasma_frequency_eV": 3.01, "rms_fermi_velocity_1e5_m_per_s": 4.97, "resistivity_times_mean_free_path_1e-16_ohm_m2": 28.2, "lowest_plasma_frequency_eV": 0.73, "highest_plasma_frequency_eV": 3.65, "resistivity_times_mean_free_path_along_best_axis_1e-16_ohm_m2": 19.3, "resistivity_times_mean_free_path_along_worst_axis_1e-16_ohm_m2": 406}, "structure": {"cell": {"a": 4.229, "c": 8.555}, "sites": [["La", "2g", 0, 0, 0.2495], ["Pd", "1c", "1/3", "2/3", 0], ["Cu", "1f", "2/3", "1/3", 0.5], ["Si", "1d", "1/3", "2/3", 0.5], ["Si", "1e", "2/3", "1/3", 0]], "relaxed_in": "r²SCAN", "starting_structure": "a calculated one from the Open Quantum Materials Database"}, "ground_state": {"method": "r²SCAN", "program": "dft", "energy_above_hull_meV_per_atom": 10, "magnetic_order": "none"}, "notes_on_the_results": {"notes": ["The plasma frequency is 3.65 eV in the ab plane and 0.73 along c, with a root mean square of 3.01. On their own k-mesh, these sums have 0.31 states per eV and atom at the Fermi level.", "The resistivity times λ is 19.3 × 10⁻¹⁶ Ω m² in the ab plane and 406 along c, with a harmonic mean of 28.2."]}, "run_times": {"this_property": ["r²SCAN single point with band energies, 2 runs (6 atoms, 405 k-points): 16 s (bands at 64 k-points) and 18 s (bands at 150 k-points) on 4 vCPUs (AMD EPYC).", "r²SCAN single point with band energies, 3 runs (6 atoms, 405 k-points): from 12 s to 13 s (both of those: bands at 320 k-points) on 16 vCPUs (AMD EPYC), summing to 37 s.", "BoltzTraP2, band interpolation and Boltzmann transport, 3 runs (6 atoms, 7 bands): from 5 s (64 irreducible k-points) to 5 s (312 irreducible k-points) on 4 vCPUs (AMD EPYC), summing to 15 s.", "Together these used 13 vCPU-minutes."]}}